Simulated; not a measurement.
{"formula": "Ra3Ir2H12", "space_group": "P-3m1", "property": "Mössbauer parameters", "of": {"nucleus": "193Ir"}, "method": {"name": "r²SCAN", "program": "dft", "known_error": "These runs use's own PAW data, which differ from the ground state's."}, "notes": ["Spin–orbit coupling is left out, which can move the gradients at and beside Ir. In our tests it moved some heavy elements' by next to nothing, and Bi's in Bi₂Se₃ by over half.", "The remaining notes are on the crystal's structure and ground state.", "Nearly all the compounds of Ra from which the hull is built are copies of like elements' compounds, so a missing competing phase is likelier than usual.", "The gap in r²SCAN is typically 20 to 30% too narrow, by our tests.", "With spin–orbit coupling a gap in r²SCAN is usually too narrow, so it needn't be nearer the real one than the gap without."], "structure": {"cell": {"a": 5.636, "c": 9.065}, "sites": [["Ra", "1a", 0, 0, 0], ["Ra", "2d", "1/3", "2/3", 0.3584], ["Ir", "2d", "1/3", "2/3", 0.7621], ["H", "6i", 0.1903, 0.8097, 0.6574], ["H", "6i", 0.4692, 0.5308, 0.8721]], "relaxed_in": "r²SCAN", "starting_structure": "a guess, made by putting other elements into another crystal's structure, with its cell estimated from like compounds, by learned potentials and a fit to DFT's volumes"}, "values": {"sites": {"Ir": {"isomer_shift_mm_per_s": 0.41, "quadrupole_splitting_mm_per_s": -0.25, "Vzz_1e21_V_per_m2": -1.61, "asymmetry": 0, "Vzz_axis": "along c"}}}, "ground_state": {"method": "r²SCAN", "program": "dft", "energy_above_hull_meV_per_atom": 0, "magnetic_order": "none"}, "notes_on_the_results": {"notes": ["The parameters are for atoms at rest. Velocities are for the γ ray of 73 keV. The splitting has the sign of eQVzz, for the ground level's tabulated quadrupole moment Q of +751 mb (Stone, IAEA, INDC(NDS)-0833, 2021).", "By Löwdin's projections in the DFT code, Ir's d orbitals hold 7.99 electrons, and dxy + dx²−y² − (dxz + dyz)/2 − dz² is −0.01, with z along the axis of Vzz. These counts move charge from anions to cations, so they compare only between sites with like neighbours, and to about 0.03 electron. A positive imbalance makes Vzz more positive, but uneven p orbitals, which aren't counted, often outweigh it.", "The isomer shift is against Ir metal, from the density at the nucleus by a straight line that is fitted to the measured shifts of 7 sites. So few sites make the known error itself unsure, and five of them are complex ions, which we calculated in salts of our own choice."]}, "run_times": {"this_property": ["r²SCAN single point with electric field gradients (17 atoms, 196 k-points): 18 s on 4 vCPUs (Intel Xeon).", "r²SCAN single point (17 atoms, 196 k-points): 29 s on 4 vCPUs (Intel Xeon).", "Together these used 3.1 vCPU-minutes."]}}